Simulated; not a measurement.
{"formula": "Mg3Ni4Sn2", "space_group": "P-3m1", "property": "relaxed structure and formation energy", "method": {"name": "r²SCAN", "program": "dft", "known_error": "On alloys and other crystals with few anions or none in our tests, it missed measured formation enthalpies by 0.05 eV per atom and volumes by 1.5% on average. Its competing phases and elements may have used any of our builds. Put on one zero, their energies agreed within 0.13 meV per atom in nine of ten, but about one magnetic run in fifty ended in another state."}, "notes": ["A learned potential took the relaxation's first steps, and DFT finished it. No distortion of lower symmetry was looked for, except any that an order of spins or orbitals brings, so the crystal may be unstable against one.", "The values with spin–orbit coupling rest on a further run, with no atom moved. All the others leave it out.", "The hull is built from a list of measured and predicted phases of these elements, in the same method. Most of those were relaxed by a learned potential and then loosely by DFT, which in a few left the potential's cell as it was.", "In our tests the cohesive energies of 22 transition metals missed by 0.4 eV per atom on average, and a compound carries its elements' errors in proportion.", "The states at the Fermi level are averaged over about 0.1 eV.", "A label such as Mg1 counts that element's sites, in the structure's order.", "The formation energy is relative to hcp Mg, ferromagnetic fcc Ni and grey Sn.", "Our list of phases has no other structure of this formula, so none was compared.", "r²SCAN puts grey tin, the reference for Sn, about 0.1 eV per atom too far below white tin, the metal (against the real difference in Mehl et al., arXiv:2010.07168). So a metal's formation energy can be about 0.1 eV too high for each Sn atom, as our fit to measured intermetallics also finds, with a wide scatter. That changes its energy above the hull only where elemental Sn is a competing phase."], "structure": {"cell": {"a": 4.322, "c": 8.265}, "sites": [["Mg", "1a", 0, 0, 0], ["Mg", "2d", "1/3", "2/3", 0.4247], ["Ni", "2c", 0, 0, 0.3378], ["Ni", "2d", "1/3", "2/3", 0.1108], ["Sn", "2d", "1/3", "2/3", 0.7918]], "relaxed_in": "r²SCAN", "before_relaxation": {"source": "a calculated one from the Alexandria database", "space_group": "P-3m1", "cell": {"a": 4.367, "c": 8.363}, "sites": [["Mg", "1a", 0, 0, 0], ["Mg", "2d", "1/3", "2/3", 0.4247], ["Ni", "2c", 0, 0, 0.3379], ["Ni", "2d", "1/3", "2/3", 0.1122], ["Sn", "2d", "1/3", "2/3", 0.7922]]}}, "values": {"formation_energy_eV_per_atom": -0.186, "energy_above_hull_meV_per_atom": 65, "cohesive_energy_eV_per_atom": 3.55, "band_gap_eV": 0.0, "states_at_fermi_level_per_eV_per_atom": 0.42, "unenhanced_sommerfeld_coefficient_mJ_per_K2_per_mol_of_atoms": 0.99, "density_g_per_cm3": 6.77, "volume_Å3_per_atom": 14.85, "magnetic_order": "none", "formation_energy_with_spin_orbit_eV_per_atom": -0.185, "band_gap_with_spin_orbit_eV": 0.0, "states_at_fermi_level_with_spin_orbit_per_eV_per_atom": 0.42, "dimensions_of_bonding": 3, "is_polar": false, "nearest_neighbours_Å": {"Mg–Ni": 2.59, "Ni–Sn": 2.62}, "neighbours": {"Mg1": "8 Ni (6 at 2.66 and 2 at 2.79 Å) and 6 Sn at 3.03 Å", "Mg2": "4 Ni (1 at 2.59 and 3 at 2.60 Å), 3 Mg at 2.79 Å and 4 Sn (1 at 3.03 and 3 at 3.07 Å)", "Ni1": "4 Mg (3 at 2.60 and 1 at 2.79 Å), 4 Ni (1 at 2.68 and 3 at 3.12 Å) and 3 Sn at 2.72 Å", "Ni2": "4 Mg (1 at 2.59 and 3 at 2.66 Å), 4 Sn (3 at 2.62 and 1 at 2.64 Å) and 6 Ni (3 at 3.10 and 3 at 3.12 Å)", "Sn": "7 Ni (3 at 2.62, 1 at 2.64 and 3 at 2.72 Å) and 7 Mg (4 at 3.03 and 3 at 3.07 Å)"}, "lowest_mixture_of_other_formulas": [{"formula": "Mg2Ni3Sn2", "space_group": "R3m", "share_of_atoms": 0.667, "formation_energy_eV_per_atom": -0.277, "structure_is_from": "OQMD"}, {"formula": "Mg3Ni2Sn", "space_group": "Fd-3m", "share_of_atoms": 0.191, "formation_energy_eV_per_atom": -0.219, "structure_is_by_analogy": true}, {"formula": "MgNi2", "space_group": "P6_3/mmc", "share_of_atoms": 0.143, "formation_energy_eV_per_atom": -0.167, "structure_is_from": "the Materials Project"}], "energy_above_that_mixture_meV_per_atom": 65}, "notes_on_the_results": {"notes": ["No lower state came from starting with parallel spins."]}, "run_times": {"relaxation_and_ground_state": ["The learned potential PET-OMat, first guess at the structure, which DFT may not use (9 atoms): 13 s on 4 vCPUs (AMD EPYC).", "r²SCAN single point, 5 runs (9 atoms): from 8 s (288 k-points, light settings) to 19 s (882 k-points) on 4 vCPUs (AMD EPYC), summing to 65 s.", "r²SCAN relaxation, 2 runs (9 atoms): 7 s (375 k-points, 5 steps) and 11 s (882 k-points, 4 steps) on 16 vCPUs (AMD EPYC).", "r²SCAN single point with band energies (9 atoms, 405 k-points, bands at 208 k-points): 11 s on 16 vCPUs (AMD EPYC).", "r²SCAN single point with density of states (9 atoms, 196 k-points, 1,568-point k-mesh for the density of states): 18 s on 4 vCPUs (AMD EPYC).", "r²SCAN+SOC single point with density of states (9 atoms, 196 k-points, 1,568-point k-mesh for the density of states): 22 s on 16 vCPUs (AMD EPYC).", "Together these used 20 vCPU-minutes."]}}